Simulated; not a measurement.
{"formula": "IrAl", "space_group": "Pm-3m", "property": "relaxed structure and ground state", "method": {"name": "optB86b-vdW", "program": "VASP 6.6.1", "in_general": "The crystal is relaxed with density functional theory in VASP, a plane-wave PAW code, using optB86b-vdW, a nonlocal van der Waals functional, with spin. DFT starts from a learned potential's guess (PET-MAD or PET-OMat) where that lies near the starting structure, and from the starting structure too where the guess goes far. A few collinear magnetic orders are tried wherever a moment survives, and the relaxation keeps the starting symmetry unless such an order lowers it. All this is at 0 K, for perfectly ordered crystals, without zero-point energy, spin–orbit coupling or a Hubbard U. VASP gives the energies, forces and stresses, and our own optimiser moves the atoms and the cell, with the stress corrected for the finite cutoff."}, "structure": {"cell": {"a": 3.003}, "sites": [["Ir", "1a", 0, 0, 0], ["Al", "1b", 0.5, 0.5, 0.5]], "relaxed_in": "optB86b-vdW", "starting_structure": "a calculated one from the Open Quantum Materials Database", "before_relaxation": {"space_group": "Pm-3m", "cell": {"a": 2.998}, "sites": [["Ir", "1a", 0, 0, 0], ["Al", "1b", 0.5, 0.5, 0.5]]}}, "values": {"volume_Å3_per_atom": 13.54, "density_g_per_cm3": 13.44, "formation_energy_eV_per_atom": -0.93, "band_gap_eV": 0.0, "magnetic_order": "none"}, "notes_on_the_results": {"notes": ["Relaxed IrAl: space group Pm-3m, 2 atoms in the primitive cell, 13.54 Å³ per atom, 13.44 g/cm³", "Neighbours: Ir has 8 Al at 2.60 Å and 6 Ir at 3.00 Å. Al has 8 Ir at 2.60 Å and 6 Al at 3.00 Å.", "Formation energy: −0.930 eV per atom, from fcc Ir (space group Fm-3m) and fcc Al (space group Fm-3m).", "Magnetism: no moments. No lower state came from starting with parallel spins.", "Band gap (optB86b-vdW): none, so it is a metal. Its electrons could fill whole bands, but these overlap the next by at least 1.63 eV. The density of states at the Fermi level, averaged over about 0.1 eV, is 0.21 per eV per atom."]}, "run_times": {"this_calculation": ["The learned potential PET-MAD, first guess at the structure, which DFT may not use (2 atoms): 12 s on 4 vCPUs (AMD EPYC).", "VASP, optB86b-vdW single point, 3 runs (2 atoms, light settings): from 9 s (1,458 k-points) to 14 s (1,458 k-points, spin-polarised) on 16 vCPUs, summing to 36 s.", "The learned potential PET-OMat, finite-difference Hessian to precondition DFT's relaxation, 2 runs (2 atoms): 10 to 12 s each on 4 vCPUs (AMD EPYC).", "VASP, optB86b-vdW relaxation, 2 runs (2 atoms, 3 steps): 23 s (13×13×13 k-mesh) and 49 s (4,000 k-points) on 16 vCPUs (AMD EPYC).", "VASP, optB86b-vdW single point with band energies (2 atoms, 1,458 k-points, bands at 146 k-points): 21 s on 16 vCPUs (Intel Xeon).", "Together these used 37 vCPU-minutes."]}}